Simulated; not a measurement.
{"formula": "Ba2RhPtZn6", "space_group": "Fm-3m", "property": "orbital make-up of the electronic states", "method": {"name": "r²SCAN, with Löwdin's projections of the states", "program": "our DFT code", "known_error": "In our tests on 61 crystals, our DFT code and VASP agreed within 0.05 eV on a centre and 1 point on a share nine times in ten, but another choice of orbitals often changes a share by 10 to 60% of itself, and typically moves a centre by 0.1 eV, or by 0.3 for an early metal's d and 0.7 for a metal's p."}, "notes": ["Our DFT code projects the states on free atoms' orbitals, made orthogonal by Löwdin's method, and our own script averages over energy, so counts and shares are approximate.", "A shell's centre is the mean energy of the middle 80% of its filled states, over all its element's atoms, and its marks are the means around their 10% and 90% points. Its count includes its share of the bonds, so a formally empty shell has one too.", "In our tests against measurement (in arXiv:1505.05245 and arXiv:2007.11150), r²SCAN put the d states of Zn and Cd 1.6 to 3.2 eV too high.", "Energies are from the Fermi level, and states are counted down to −12 eV, or −17 for Ba 5p and Zn 3d. A shell may have gaps between its marks, so its centre is a mean and needn't be a level. Weight in a distant band can pull a mark far out, and the centre too.", "Densities of states are of both spins, and are converged to about 5%, except beside narrow peaks and in dips. Those at the Fermi level are averaged over about 0.1 eV, so beside a steep edge they take in its tail.", "The empty d shell of Ba is projected on for the shares, and not for the counts.", "The d shell of Ba is wide enough to take in part of the neighbours' states, so its weight at the Fermi level can be too high.", "These states are calculated without spin–orbit coupling, which would split Ba 5p and Pt 5d."], "caution": "Some of these results are doubtful; see the notes after them.", "values": {"filled_shells": {"Ba 5p": {"electrons_per_atom": 6.0, "centre_eV": -14.28, "lower_mark_eV": -14.4, "upper_mark_eV": -14.2}, "Rh 4d": {"electrons_per_atom": 8.9, "centre_eV": -2.55, "lower_mark_eV": -4.4, "upper_mark_eV": -1.8}, "Pt 5d": {"electrons_per_atom": 9.4, "centre_eV": -3.56, "lower_mark_eV": -5.5, "upper_mark_eV": -2.5}, "Zn 3d": {"electrons_per_atom": 10.0, "centre_eV": -7.14, "lower_mark_eV": -7.4, "upper_mark_eV": -6.9}}, "states_at_the_fermi_level_per_eV_per_atom": 0.22, "mean_states_per_eV_per_atom_in_ranges_from_the_fermi_level": {"−1.5 to 0 eV": 0.33, "−0.3 to 0 eV": 0.37, "0 to 0.3 eV": 0.3, "0 to 1.5 eV": 0.41}, "shares_at_the_fermi_level_percent": {"Ba 5d": 41, "Rh 4d": 6, "Pt 5d": 3, "Zn 3d": 1, "the rest": 48}, "states_at_the_fermi_level_per_eV_per_atom_of_its_element": {"Ba 5d": 0.46, "Rh 4d": 0.13, "Pt 5d": 0.078, "Zn 3d": 0.004}}, "structure": {"cell": {"a": 9.75}, "sites": [["Ba", "8c", 0.25, 0.25, 0.25], ["Rh", "4a", 0, 0, 0], ["Pt", "4b", 0.5, 0.5, 0.5], ["Zn", "24e", 0.2476, 0, 0]], "relaxed_in": "r²SCAN", "starting_structure": "a calculated one from the Alexandria database"}, "ground_state": {"method": "r²SCAN", "program": "our DFT code", "energy_above_hull_meV_per_atom": 11, "magnetic_order": "none"}, "notes_on_the_results": {"notes": ["Within 1.5 eV of the Fermi level the density of states, per eV and atom and averaged over about 0.1 eV, is highest (0.71) at +0.55 eV. It stays above half of that from +0.23 to +0.88 eV. Within 1.5 eV of the Fermi level it is lowest (0.20) at the lower end of that range.", "The rest of the states lies in shells that aren't named, such as most elements' outer s, or in no orbital, as between the atoms. At the Fermi level it is so large that the named shells are a poor description. Most metals' empty p shells aren't projected on, so their neighbours' counts and shares take in part of that weight."]}, "run_times": {"this_property": ["Our DFT code, r²SCAN single point with density of states, 2 runs (10 atoms, 7×7×7 k-mesh, 12×12×12 k-mesh for the density of states): 12 to 15 s each on 16 vCPUs (AMD EPYC).", "Of these, the runs added for the analysis of the shells (methods run: r²SCAN) used 3.2 vCPU-minutes.", "Of these, the runs added for the analysis of the Fermi level (methods run: r²SCAN) used 4.0 vCPU-minutes.", "A calculation may also rest on runs that weren't added for it."]}}